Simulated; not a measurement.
{"formula": "Li2In2SiS6", "space_group": "Cc", "property": "relaxed structure and ground state", "method": {"name": "r²SCAN", "program": "ABINIT 10.8.3", "in_general": "The crystal is relaxed with density functional theory in ABINIT, a plane-wave PAW code, using r²SCAN, a meta-GGA functional, with spin. DFT starts from a learned potential's guess (PET-MAD or PET-OMat) where that lies near the starting structure, and from the starting structure too where the guess goes far. A few collinear magnetic orders are tried wherever a moment survives, and the relaxation keeps the starting symmetry unless such an order lowers it. All this is at 0 K, for perfectly ordered crystals, without zero-point energy, spin–orbit coupling, a Hubbard U or long-range dispersion forces. ABINIT's PAW files are the JTH set, which was made with PBE."}, "values": {"volume_Å3_per_atom": 22.36, "density_g_per_cm3": 3.13, "formation_energy_eV_per_atom": -1.045, "band_gap_eV": 2.63, "least_direct_gap_eV": 2.63, "magnetic_order": "none"}, "structure": {"cell": {"a": 12.182, "b": 7.074, "c": 12.157, "beta": 110.07}, "sites": [["Li", "4a", 0, 0.1009, 0], ["Li", "4a", 0.208, 0.2947, 0.6593], ["In", "4a", 0.0214, 0.4026, 0.3088], ["In", "4a", 0.3436, 0.0697, 0.004], ["Si", "4a", 0.2738, 0.2322, 0.248], ["S", "4a", 0.0157, 0.2549, 0.4913], ["S", "4a", 0.2006, 0.2567, 0.0636], ["S", "4a", 0.2064, 0.0147, 0.799], ["S", "4a", 0.2254, 0.4764, 0.3222], ["S", "4a", 0.395, 0.2292, 0.6184], ["S", "4a", 0.4581, 0.2432, 0.3045]], "relaxed_in": "r²SCAN", "starting_structure": "a measured one from the Crystallography Open Database", "before_relaxation": {"space_group": "Cc", "cell": {"a": 12.074, "b": 7.022, "c": 12.08, "beta": 110.06}, "sites": [["Li", "4a", 0, 0.0979, 0], ["Li", "4a", 0.2106, 0.3069, 0.6538], ["In", "4a", 0.0235, 0.402, 0.3089], ["In", "4a", 0.3443, 0.0703, 0.0039], ["Si", "4a", 0.2761, 0.2326, 0.2491], ["S", "4a", 0.0171, 0.2553, 0.4912], ["S", "4a", 0.2023, 0.2611, 0.0637], ["S", "4a", 0.2066, 0.0141, 0.7994], ["S", "4a", 0.2287, 0.4776, 0.3252], ["S", "4a", 0.397, 0.2287, 0.6183], ["S", "4a", 0.4616, 0.2431, 0.3035]]}}, "measured": ["Measured at an unlisted temperature: a = 12.074 Å, b = 7.022 Å, c = 12.080 Å and β = 110.06° (Yin et al., Inorganic Chemistry, 2012; COD 4329223). The relaxed volume is 2.3% larger. In the measured cell, the relaxed fractional coordinates put every atom within 0.11 Å of its measured place."], "notes_on_the_results": {"notes": ["Relaxed Li₂In₂SiS₆: space group Cc, 22 atoms in the primitive cell, 22.36 Å³ per atom, 3.13 g/cm³", "Neighbours: Li1 and Li2 have 4 S at 2.51 to 2.61 Å [LiS₄, with angles of 88 to 124°]. In1 and In2 have 4 S at 2.47 to 2.52 Å [InS₄ tetrahedron, angles 94 to 119°]. Si has 4 S (2 at 2.11 and 2 at 2.12 Å) [SiS₄ tetrahedron, angles 105 to 114°]. S1 and S5 have 2 In at 2.47 to 2.49 Å and 2 Li at 2.53 to 2.54 Å. S2, S3, S4 and S6 have 1 Si at 2.11 to 2.12 Å, 1 In at 2.48 to 2.52 Å and 1 Li at 2.51 to 2.61 Å. The shortest Li–Si distance is 3.52 Å, In–Si 3.55 Å, In–In 3.73 Å, Li–Li 3.83 Å and Li–In 3.83 Å.", "DFT ends in this structure both from the starting structure and from a learned potential's guess.", "Formation energy: −1.045 eV per atom, from bcc Li (space group Im-3m), fcc In (space group Fm-3m), Si (space group Fd-3m) and orthorhombic S₈ (space group Fddd).", "Magnetism: no moments survive from a start with parallel spins.", "Band gap (r²SCAN): 2.63 eV, direct, at Γ."]}, "run_times": {"this_calculation": ["The learned potential PET-MAD, first guess at the structure, which DFT may not use (22 atoms): 13 s on 4 vCPUs (AMD EPYC).", "ABINIT, r²SCAN single point, 3 runs (22 atoms): from 13 min (50 k-points) to 20 min (15 k-points, spin-polarised, light settings) on 16 vCPUs (AMD EPYC), summing to 49 min.", "The learned potential PET-OMat, finite-difference Hessian to precondition DFT's relaxation, 2 runs (22 atoms): 12 to 14 s each on 4 vCPUs (AMD EPYC).", "ABINIT, r²SCAN relaxation, 2 runs (22 atoms): 14 min (15 k-points, 3 steps) and 16 min (9 k-points, 5 steps) on 16 vCPUs (AMD EPYC).", "ABINIT, r²SCAN single point with band energies (22 atoms, 24 k-points, bands at 59 k-points): 20 min on 16 vCPUs (AMD EPYC).", "Together these used 26 vCPU-hours."]}}